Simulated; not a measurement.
{"subject": "Diffusion of one H adatom on bare MgO(100)", "series": ["Adatoms on bare MgO(100), in which the adatom changes", "H adatoms on bare faces of compounds and semiconductors, in which the substrate changes"], "substrate": "The cell has Mg₄₈O₄₈ and one adatom, in 11.87 × 11.87 Å at 90°, and is 19.7 Å high. The slab was cut from the bulk crystal, with 3 planes, of which the lowest is held. Its back is bare. Its lattice constants are r²SCAN+rVV10's. The clean slab was relaxed in each semilocal method, also from one random shake, which found nothing lower by over 0.02 eV.", "method": {"r²SCAN+rVV10": "Plane-wave PAW in the DFT code, with a cutoff of 570 eV (the middle of a smooth one), 2 × 2 k-points shifted off Γ, Gaussian smearing of 0.01 eV extrapolated to zero, and a dipole correction. Spin is collinear, with a free moment. Each site and saddle is converged to 0.03 eV/Å on DFT's own forces, and each saddle's DFT curvature along its path is negative or nearly zero, unless a doubt says otherwise. Forces had an SCF tolerance of 1e-6 eV an atom, which is looser than the default. Each energy had the default, and the program's search for lower electronic states.", "rev-vdW-DF2": "Converged in the same way in the same cell, with a cutoff of 510 eV. Its points began at r²SCAN+rVV10's, and it had no search of its own for other sites or paths.", "PBEsol": "Converged in the same way in the same cell, with a cutoff of 510 eV. r²SCAN+rVV10's points didn't give its barriers, so it had a search of its own, from those paths.", "HSE06+D3(BJ)": "Single points on r²SCAN+rVV10's structures, at 510 eV, with the search for lower electronic states. D3 has its published weights, under which its coefficients can jump along a path, so the barriers are HSE06's without it. Only each route's highest saddle was repeated.", "search": "The learned potential PET-MAD-S v1.6.0 and then PET-OMat-S v1.0.0, corrected to this case's 33 r²SCAN+rVV10 points, proposed the structures. From 6 unlike places it found 2 sites and traced 4 paths between sites. Exchange with the surface's atoms isn't covered. Every energy here is DFT's, but which sites a saddle joins, and the stability of each point in other directions, rest on that corrected potential. Routes that stop at a minimum beneath the surface weren't sought.", "left_out": "The energies have no zero-point or thermal part, and no spin–orbit coupling. The cell is neutral, and the surface has no defects but those named."}, "known_errors": ["Against 87 measured barriers on flat faces, mostly of metals, r²SCAN+rVV10's median error is 26% (0.08 eV), more often too high than too low, which misses our mark of 20%. Between cases that share an adatom or a substrate and differ by over 0.1 eV, it has the right order in 169 of 186 pairs, with a mean error of 47% of the mean difference. The measurements have errors too, and those of different laboratories sometimes differ severalfold. Only 9 of them aren't on metals (Ge(001), Si(001), TiO2(110), graphene), and there the median error is 31% (0.09 eV), or 26% in PBEsol.", "Against 26 measured adsorption energies of metal atoms, nearly all on metals, r²SCAN+rVV10's median error is 26% (0.53 eV; always guessing the measured median gives 15%), and it binds too strongly in 21. That misses our mark of 10%.", "A harder search from other starts, begun on another potential, was made for 19 random cases of this sort (4 slower ones, on the less symmetric faces above all, had not ended, and may do worse). It changed 1 of 18 barriers by over 0.03 eV (+0.12 eV), and 3 more had a value in only one of the searches. Rearranged structures are only met by chance, and it met one over 0.1 eV below the usual search's lowest in 4 of those cases. In one its lowest site was 0.1 eV (3%) lower.", "Thicker or wider slabs of this sort weren't tried with an adatom."], "meanings": "An adsorption energy is from the clean slab and the free atom, and is negative where the atom binds. A barrier for hopping is the highest saddle on the lowest route that was found from the adatom's lowest site to a copy of it, less that site's energy. A structure counts as rearranged, and not as a site, if an atom of the slab has left its place, or if the adatom lies over 2 Å below where it would touch the slab from above (by covalent radii).", "doubts": ["Some of these results are doubtful; see the notes after them."], "energies_eV": {"barrier for hopping, in the easiest direction": {"r²SCAN+rVV10": 0.322, "rev-vdW-DF2": 0.446, "PBEsol": 0.543, "HSE06": 0.423}, "adsorption energy": {"r²SCAN+rVV10": -0.587, "rev-vdW-DF2": -0.739, "PBEsol": -0.742, "HSE06+D3(BJ)": -0.528}}, "agreement_between_methods": ["The barrier for hopping spans 0.221 eV among these 4 methods, or 51% of their mean size.", "The adsorption energy spans 0.214 eV among these 4 methods, or 33% of their mean size.", "They agree on the sign of each energy that more than one of them gives."], "rates_per_second": {"about": "At 25, 100, 250 and 400 °C, for crossing one copy of that saddle from the site that its barrier counts from, by transition-state theory with no tunnelling or recrossing. Every method takes r²SCAN+rVV10's prefactors, which treat the adatom alone, on a held slab, as a quantum harmonic oscillator. The prefactors haven't been checked against measurements, and an error of 0.1 eV in a barrier changes a rate 49-fold at 25 °C and 5.6-fold at 400 °C.", "hopping, in the easiest direction": {"prefactor": "6.4e16, 1.7e16, 4.3e15, 2.2e15 (from vibrations of 19.5, 19.5 and 82.4 THz at the site, and 5.3 and 10.0 THz across the saddle)", "r²SCAN+rVV10": "2.3e11, 7.6e11, 3.4e12, 8.4e12", "rev-vdW-DF2": "1.8e9, 1.6e10, 2.2e11, 9.9e11", "PBEsol": "4.2e7, 7.9e8, 2.5e10, 1.9e11", "HSE06": "4.5e9, 3.3e10, 3.6e11, 1.5e12", "fastest_over_slowest": "5.4e3, 9.7e2, 1.3e2, 45"}}, "routes_in_r²SCAN+rVV10": {"barrier for hopping, in the easiest direction": "Routes of this height span the whole plane. On the corrected potential one of them has 1 move, of 3.0 Å, and advances by (-3.0, 0.0) Å."}, "sites_and_saddles_in_r²SCAN+rVV10": {"lowest site": {"nearest_neighbours_A": "1 O at 1.01", "height_over_the_clean_slab's_outermost_atom_A": 1.14, "most_displaced_atom_of_the_slab": "O, by 0.13 Å", "adatom's_Bader_charge_e": 0.2, "adatom's_Hirshfeld_moment_muB": 0.19, "cell's_moment_muB": 1.0, "highest_filled_and_lowest_empty_level_at_the_sampled_k_points_from_the_vacuum_eV": {"r²SCAN+rVV10": [-2.58, -1.97], "HSE06+D3(BJ)": [-2.54, -1.84]}, "atoms_around_the_adatom_A": "H 0.00 0.00 0.00; O 0.00 -0.01 -1.01; Mg -1.55 1.55 -1.13; Mg 1.56 1.55 -1.14; Mg -1.55 -1.56 -1.14; Mg 1.56 -1.56 -1.14; O 0.00 2.96 -1.15; O -2.96 -0.01 -1.15; O 2.97 -0.01 -1.15; O 0.00 -2.97 -1.15; Mg 0.00 -0.01 -3.31; O -1.47 1.46 -3.24; O 1.47 1.46 -3.24; O -1.47 -1.48 -3.24; O 1.47 -1.48 -3.24"}, "saddle of the hop": {"energy_over_the_lowest_site_eV": 0.322, "nearest_neighbours_A": "1 O at 1.40, 1 Mg at 2.40, 1 Mg at 2.42, 1 Mg at 2.71, 1 Mg at 2.72", "height_over_the_clean_slab's_outermost_atom_A": 1.38, "most_displaced_atom_of_the_slab": "Mg, by 0.06 Å", "adatom's_Bader_charge_e": -0.17, "adatom's_Hirshfeld_moment_muB": 0.42, "cell's_moment_muB": 1.0, "highest_filled_and_lowest_empty_level_at_the_sampled_k_points_from_the_vacuum_eV": {"r²SCAN+rVV10": [-3.37, -1.63], "HSE06+D3(BJ)": [-3.64, -1.44]}, "adatom's_rough_share_of_the_motion_along_the_path": 0.75, "atoms_around_the_adatom_A": "H 0.00 0.00 0.00; O -0.01 0.27 -1.38; Mg 1.50 -1.27 -1.38; Mg -1.52 -1.27 -1.39; Mg 1.50 1.76 -1.41; Mg -1.53 1.76 -1.41; O -0.01 -2.72 -1.40; O 2.95 0.25 -1.39; O -2.98 0.25 -1.39; O -0.01 3.21 -1.38; Mg -0.01 0.24 -3.53; O 1.47 -1.23 -3.49; O -1.49 -1.23 -3.49; O 1.47 1.73 -3.49; O -1.49 1.73 -3.49"}}, "in_the_other_searches": {"PBEsol": {"lowest site": {"nearest_neighbours_A": "1 O at 1.01", "size_of_the_adatom's_moment_muB": 0.16}, "saddle of the easiest hop": {"nearest_neighbours_A": "1 Mg at 2.25, 1 Mg at 2.26", "size_of_the_adatom's_moment_muB": 0.56}}}, "clean_surface": {"band_edges_on_a_Γ_centred_2x2_mesh_from_the_vacuum_eV": {"r²SCAN+rVV10": [-5.46, -1.36], "HSE06+D3(BJ)": [-6.11, -1.22]}, "the_same_at_the_k_points_of_the_adatom's_runs,_which_can_miss_the_edges": {"r²SCAN+rVV10": [-5.54, -1.15], "HSE06+D3(BJ)": [-6.19, -1.01]}}, "free_atom": {"moment_muB": {"r²SCAN+rVV10": 1.0, "rev-vdW-DF2": 1.0, "PBEsol": 1.0, "HSE06+D3(BJ)": 1.0}}, "notes_on_the_results": {"doubts": ["For the lowest site, the program warned in rev-vdW-DF2 that some electron density remains in the middle of the vacuum."]}, "run_times": ["r²SCAN+rVV10 relaxation of a clean slab (96 atoms): 101 s on 16 vCPUs (AMD EPYC).", "search for sites and paths on the learned potential PET-MAD-S v1.6.0 (97 atoms): 120 s on 8 vCPUs (Intel Xeon).", "r²SCAN+rVV10 single points that steer the search in the DFT code, 4 runs (97 atoms): 123 to 175 s each on 16 vCPUs (AMD EPYC, Intel Xeon).", "search for sites and paths on the learned potential PET-OMat-S v1.0.0, corrected to the DFT points so far, 6 runs (97 atoms): 112 to 419 s each on 8 vCPUs (AMD EPYC).", "r²SCAN+rVV10 points that settle a minimum, and its search for lower states, in the DFT code, 2 runs (97 atoms): 651 to 741 s each on 16 vCPUs (Intel Xeon).", "r²SCAN+rVV10 points that settle a saddle, and its search for lower states, in the DFT code, 2 runs (97 atoms): 807 to 811 s each on 16 vCPUs (Intel Xeon).", "r²SCAN+rVV10 single point of a clean slab, with the search for lower states, in the DFT code (96 atoms): 78 s on 16 vCPUs (AMD EPYC).", "r²SCAN+rVV10 states of a free atom in the DFT code (1 atoms): 39 s on 8 vCPUs (AMD EPYC).", "r²SCAN+rVV10 single point of a clean slab, for its band edges, in the DFT code (96 atoms): 11 s on one H200.", "r²SCAN+rVV10 single points for the adatom's vibrations in the DFT code, 2 runs (97 atoms): 333 to 434 s each on 16 vCPUs (AMD EPYC, AMD EPYC 9755).", "rev-vdW-DF2 relaxation of a clean slab, 2 runs (96 atoms): 23 to 86 s each on 16 vCPUs (AMD EPYC).", "rev-vdW-DF2 single point of a clean slab, with the search for lower states, in the DFT code (96 atoms): 56 s on 16 vCPUs (AMD EPYC).", "rev-vdW-DF2 states of a free atom in the DFT code (1 atoms): 23 s on 8 vCPUs (AMD EPYC).", "rev-vdW-DF2 points that settle a minimum, and its search for lower states, in the DFT code (97 atoms): 247 s on 16 vCPUs (AMD EPYC).", "rev-vdW-DF2 points that settle a saddle, and its search for lower states, in the DFT code (97 atoms): 270 s on 16 vCPUs (AMD EPYC).", "PBEsol relaxation of a clean slab, 2 runs (96 atoms): 11 to 59 s each on 16 vCPUs (AMD EPYC).", "PBEsol single point of a clean slab, with the search for lower states, in the DFT code (96 atoms): 64 s on 16 vCPUs (AMD EPYC).", "PBEsol states of a free atom in the DFT code (1 atoms): 8 s on 8 vCPUs (AMD EPYC).", "PBEsol points that settle a minimum, and its search for lower states, in the DFT code (97 atoms): 315 s on 16 vCPUs (Intel Xeon).", "PBEsol points that settle a saddle, and its search for lower states, in the DFT code, 2 runs (97 atoms): 381 to 439 s each on 16 vCPUs (Intel Xeon).", "PBEsol single points that steer the search in the DFT code, 2 runs (97 atoms): 79 to 96 s each on 16 vCPUs (AMD EPYC, Intel Xeon).", "HSE06+D3(BJ) single point of a clean slab, with the search for lower states, in the DFT code (96 atoms): 37 s on one H200.", "HSE06+D3(BJ) states of a free atom in the DFT code (1 atoms): 17 s on 8 vCPUs (AMD EPYC).", "HSE06+D3(BJ) single point of a clean slab, for its band edges, in the DFT code (96 atoms): 11 s on one H200.", "HSE06+D3(BJ) single points, with the search for lower states, in the DFT code (97 atoms): 89 s on one H100."]}